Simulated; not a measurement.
{"formula": "C4H6O7Sr", "space_group": "P2_1", "property": "dielectric response", "method": {"name": "r²SCAN perturbation theory for the field, and r²SCAN+rVV10 finite displacements for the vibrations, at 0 K", "program": "dft"}, "notes": ["Any group that turns in the real crystal, and would add to the static permittivity, is held here in one orientation.", "The indices and the reflectance, at normal incidence, hold well below the gap and above the vibrations, and the polarisability is by Clausius and Mossotti's relation. A single permittivity is a mean over directions, and the single index and the reflectance follow from the mean electronic permittivity. The principal indices are listed lowest first, and the birefringence is their spread.", "Tensors have x along a and y in the plane of a and b, and a Born tensor is that of the atom at its site's listed position, with a row for each direction of the field. An element's sites are numbered in the structure's order.", "The listed frequencies are harmonic, at Γ and transverse, with each degenerate set given once. Stability away from Γ wasn't calculated.", "The static permittivity is for a cell that keeps its shape, so it leaves out any part from a piezoelectric strain.", "The remaining notes are on the crystal's structure and ground state.", "The gap in r²SCAN+rVV10 is typically 20 to 30% too narrow, by our tests."], "caution": "Some of these results are doubtful; see the notes after them.", "values": {"static_permittivity": 5.12, "electronic_permittivity": 2.47, "ionic_permittivity": 2.65, "refractive_index": 1.57, "principal_refractive_indices": [1.558, 1.561, 1.593], "birefringence": 0.035, "reflectance_below_the_gap": 0.049, "electronic_polarisability_Å3_per_formula_unit": 13.8, "static_permittivity_tensor": [[4.87, 0, -0.5], [0, 5.43, 0], [-0.5, 0, 5.05]], "electronic_permittivity_tensor": [[2.45, 0, 0.04], [0, 2.43, 0], [0.04, 0, 2.52]], "born_charges_e": [{"site": "Sr", "mean": 2.58, "tensor": [[2.64, 0.14, 0.05], [0.01, 2.61, 0.03], [-0.08, 0.09, 2.5]]}, {"site": "H1", "mean": 0.66, "tensor": [[0.9, 0.63, 0.14], [0.56, 0.75, 0.05], [0.04, 0, 0.34]]}, {"site": "H2", "mean": 0.04, "tensor": [[0.01, -0.11, 0.03], [-0.04, 0.01, 0.01], [0, -0.01, 0.1]]}, {"site": "H3", "mean": 0.4, "tensor": [[0.35, -0.06, -0.02], [-0.09, 0.43, -0.02], [0, -0.07, 0.43]]}, {"site": "H4", "mean": 0.76, "tensor": [[0.86, -0.58, -0.47], [-0.54, 0.77, 0.5], [-0.28, 0.36, 0.66]]}, {"site": "H5", "mean": 0.02, "tensor": [[-0.01, 0.02, 0], [-0.05, -0.02, 0.07], [0.02, 0.06, 0.09]]}, {"site": "H6", "mean": 0.56, "tensor": [[0.56, -0.11, 0.24], [-0.1, 0.27, -0.02], [0.4, -0.09, 0.86]]}, {"site": "C1", "mean": 1.64, "tensor": [[0.59, 0.13, 0.51], [0.18, 2.69, 0.05], [0.74, -0.06, 1.64]]}, {"site": "C2", "mean": 0.44, "tensor": [[1.1, 0.2, -0.24], [-0.01, 0.21, 0.09], [-0.25, 0.25, 0.02]]}, {"site": "C3", "mean": 0.4, "tensor": [[0.08, -0.14, 0], [-0.08, 1.07, -0.2], [-0.21, -0.24, 0.05]]}, {"site": "C4", "mean": 1.67, "tensor": [[2.53, 0.43, -0.44], [0.62, 0.5, -0.35], [-0.35, -0.56, 1.97]]}, {"site": "O1", "mean": -1.12, "tensor": [[-1.73, 0.21, 0.05], [0.25, -0.8, -0.03], [0.18, -0.04, -0.83]]}, {"site": "O2", "mean": -1.45, "tensor": [[-0.75, -0.17, -0.34], [-0.33, -2.17, -0.62], [-0.42, -0.33, -1.43]]}, {"site": "O3", "mean": -1.48, "tensor": [[-0.73, 0.08, -0.23], [0.19, -2.39, 0.71], [-0.28, 0.37, -1.32]]}, {"site": "O4", "mean": -1.41, "tensor": [[-1.64, -0.31, 0.58], [-0.27, -0.72, 0.32], [0.3, 0.38, -1.88]]}, {"site": "O5", "mean": -1.24, "tensor": [[-1.11, 0.24, 0.11], [0.21, -1.73, -0.15], [0.1, -0.07, -0.89]]}, {"site": "O6", "mean": -0.94, "tensor": [[-1.03, 0.08, 0.06], [0.12, -0.63, 0.01], [-0.11, 0.07, -1.16]]}, {"site": "O7", "mean": -1.52, "tensor": [[-2.6, 0.34, -0.04], [0.55, -0.85, -0.24], [0.21, -0.29, -1.12]]}], "infrared_active_frequencies_cm-1": [53, 62, 72, 83, 89, 93, 112, 118, 121, 121, 135, 137, 145, 153, 158, 172, 176, 184, 184, 190, 195, 201, 208, 212, 212, 229, 236, 239, 262, 275, 298, 320, 337, 344, 361, 376, 380, 393, 411, 503, 514, 518, 529, 541, 546, 594, 601, 611, 615, 697, 701, 751, 758, 761, 777, 833, 838, 843, 860, 895, 897, 935, 937, 1000, 1008, 1016, 1016, 1068, 1078, 1133, 1135, 1244, 1248, 1255, 1279, 1313, 1316, 1317, 1344, 1422, 1428, 1450, 1458, 1461, 1470, 1512, 1513, 1584, 1600, 1605, 1606, 1623, 1642, 3010, 3024, 3029, 3031, 3036, 3043, 3256, 3282, 3428, 3436, 3758, 3762], "permittivity_that_each_adds": [0.23, 0.06, 0.07, 0.11, 0.04, 0.04, 0.03, 0.13, 0.16, 0.0, 0.01, 0.0, 0.04, 0.01, 0.05, 0.03, 0.01, 0.0, 0.05, 0.02, 0.17, 0.02, 0.05, 0.01, 0.33, 0.02, 0.06, 0.1, 0.0, 0.04, 0.05, 0.03, 0.08, 0.07, 0.0, 0.0, 0.0, 0.03, 0.0, 0.0, 0.03, 0.04, 0.0, 0.01, 0.0, 0.01, 0.0, 0.01, 0.01, 0.0, 0.05, 0.02, 0.02, 0.0, 0.0, 0.01, 0.0, 0.0, 0.0, 0.0, 0.0, 0.0, 0.0, 0.02, 0.0, 0.0, 0.0, 0.0, 0.01, 0.01, 0.01, 0.0, 0.0, 0.0, 0.0, 0.0, 0.0, 0.01, 0.01, 0.0, 0.03, 0.0, 0.0, 0.0, 0.0, 0.0, 0.0, 0.04, 0.04, 0.0, 0.0, 0.0, 0.0, 0.01, 0.01, 0.0, 0.01, 0.0, 0.0, 0.01, 0.01, 0.0, 0.01, 0.0, 0.0], "other_optical_frequencies_cm-1": [], "highest_polar_longitudinal_frequency_cm-1": 3764}, "structure": {"cell": {"a": 6.537, "b": 7.041, "c": 7.748, "beta": 98.17}, "sites": [["Sr", "2a", 0.1062, -0.0011, 0.105], ["H", "2a", 0.0925, 0.1452, 0.4608], ["H", "2a", 0.2144, 0.7451, 0.5362], ["H", "2a", 0.3578, 0.1602, 0.8221], ["H", "2a", 0.3786, 0.2106, 0.4096], ["H", "2a", 0.438, 0.5292, 0.4045], ["H", "2a", 0.5049, 0.0348, 0.9515], ["C", "2a", 0.1465, 0.4929, 0.2514], ["C", "2a", 0.2066, 0.5937, 0.5674], ["C", "2a", 0.2865, 0.4753, 0.4263], ["C", "2a", 0.3512, 0.5556, 0.7373], ["O", "2a", 0.0011, 0.5399, 0.5819], ["O", "2a", 0.0781, 0.344, 0.1744], ["O", "2a", 0.1106, 0.6571, 0.1895], ["O", "2a", 0.2788, 0.4987, 0.8693], ["O", "2a", 0.3043, 0.2867, 0.49], ["O", "2a", 0.3698, 0.0371, 0.8778], ["O", "2a", 0.4583, 0.0803, 0.2676]], "relaxed_in": "r²SCAN+rVV10", "starting_structure": "a measured one from the Crystallography Open Database"}, "ground_state": {"method": "r²SCAN+rVV10", "program": "dft", "energy_above_hull_meV_per_atom": 120, "magnetic_order": "none"}, "notes_on_the_results": {"notes": ["Of the 2.65 that the ions add to the mean permittivity, 0.33 comes from the vibration at 212 cm⁻¹ (kinetic energy 71% O and 23% Sr) and 0.23 from that at 53 cm⁻¹ (68% O and 16% Sr). The polar vibrations' mean frequency, weighted by what each adds and taken over inverse squares, is 118 cm⁻¹.", "The lowest optical vibration's kinetic energy is 68% O and 16% Sr, and the highest one's 94% H.", "A proton lies in a short hydrogen bond, which harmonic vibrations describe poorly.", "The remaining notes are on the crystal's structure and ground state.", "Learned potentials relaxed some other structures of this formula and put them higher, and DFT didn't calculate them, so one may still be lower."], "on_the_method": {"known_error": "In our tests against measurements, in r²SCAN, electronic permittivities of main-group and closed-shell compounds were typically 4% too high (65 crystals), and static ones under 20 were 4% off (85, mostly measured at room temperature), but no tested crystal was molecular or hydrogen-bonded."}}, "run_times": {"this_property": ["r²SCAN+rVV10 finite-difference Γ-point phonons with their ground state (36 atoms, 36 k-points): 6.4 min on 16 vCPUs (AMD EPYC).", "r²SCAN DFPT permittivity and Born charges with their ground state (36 atoms, 36 k-points, further k-points of its own for the field's response): 44 s on 4 vCPUs (Intel Xeon Platinum 8488C).", "Together these used 1.8 vCPU-hours."]}}